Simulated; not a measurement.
{"property": "formation energy and charge levels of a defect in a 2D semiconductor or insulator", "host": "monolayer InSe (GaSe type)", "formula": "InSe", "defect": "F on a site of Se beside a vacancy on a site of Se in the same plane of atoms", "symbol": "F_Se–v_Se", "series": ["Atoms on a site of Se, beside a vacancy on a site of Se in the same plane of atoms, in monolayer InSe, with what is put in changing", "Monolayers with F on the site of an anion beside a vacancy on the site of an anion in the same plane of atoms, with the host changing"], "method": "Plane-wave PAW DFT in our DFT code, on a free-standing monolayer that repeats only in its plane, with no symmetry and no vibrations. r²SCAN+rVV10 made 75 rough relaxations in a cell of 36 sites at one k-point, from different sites, remade bonds, random moves and net spins, and from the lowest neutral shapes among 120 relaxations in a learned potential. The search had no starts from the learned potential PET-MAD. In 3,051 other cases its starts gave a neutral form over 0.1 eV (4% of a typical gap) below the other first starts' in 1.0%, and such a form of another defect in 2.4%. That test covered only neutral states. r²SCAN+rVV10 relaxed the lowest few at each charge in the main cell of 144 sites at Γ, and HSE06, which has no dispersion here, relaxed the lowest few of those, and each charge's shape at the next. r²SCAN+rVV10 also tried HSE06's lowest. rev-vdW-DF2 relaxed only r²SCAN+rVV10's lowest, or failing that HSE06's. Each of these three functionals has its own lattice, which is held. Forces were brought under 0.025 eV/Å. The charges from −2 to +2 were tried. The screened hybrid is a single point on HSE06's structure. It is r²SCAN with a share of exact exchange that follows the sheet's calculated screening, from 14% at short range to 100% at long range. Spin–orbit coupling is only in the values that name it, which are single points with any moment along the normal. Each listed charge's lowest state in the main cell was tested by our DFT code's search for lower electronic states. A charged cell is corrected to a lone defect by our own form of the dielectric-slab correction (after Komsa and others, Phys. Rev. X 4, 031044), with r²SCAN+rVV10's static polarisabilities and the far atoms' potentials.", "lab_check_and_known_error": "This kind missed its lab check for levels, sites and ionisation energies, and passed it for the type of doping. The levels were measured by tunnelling in Mo and W dichalcogenides on substrates, while these sheets are free, and are themselves uncertain by 0.1 to 0.35 eV. With spin–orbit shifts added, HSE06's one-electron levels missed 21 measured depths by 0.30 eV on average (14% of the gap, against a mark of 10%), mostly by being shallower, and ordered 87% of clearly different pairs rightly. Its charge transition levels missed 12 by 0.29 eV (15%), the screened hybrid's by 0.27 (14%), and both ordered only 55% rightly. HSE06 had the measured type of doping in 24 of 26 cases, and the site, shape or spin in 10 of 14, some of them measured on thicker crystals, and two hosts' ionisation energies missed by 3% on average. Before doubtful measurements were set aside those were 25 of 29, 10 of 15 and, for three hosts, 6%. No formation energy was checked against a measurement. In r²SCAN+rVV10, and mostly in Mo and W dichalcogenides, a cell about twice as large moved formation energies and levels by 0.02 eV on average (under 1% of the mean energy or gap), though a shallow carrier's can move by 0.2. In that functional VASP repeated 49 formation energies to 0.02 eV on average (0.7% of their mean size), and 99 levels to under 0.01 eV (0.3% of the gap). In 59 cases from across this kind, a search with three times the starts found an HSE06 state that was over 0.1 eV lower (4% of a typical gap) at 10 of 195 charges, by up to 0.85 eV, though at none in a Mo or W dichalcogenide.", "definitions": "A defect counts as named while its guests stay near their sites and no other atom leaves its own by most of a bond. Other defects of the same atoms, such as swaps, weren't searched in full. Charge transition levels are thermodynamic, between the lowest shapes and spins found at each charge, and include the weakly screened energy of charging a sheet in vacuum. Of the band gaps, only the screened hybrid's and G₀W₀'s have that energy too, so a level just beyond another method's edge (a negative depth) can be inside a free sheet's gap. The screened hybrid's depths can be a few tenths of an eV too large, as its gap is mostly wider than G₀W₀'s and lacks spin–orbit coupling. A substrate or a dielectric would narrow the gap, and make donors and acceptors shallower. A carrier spreads over the cell if its mean weight on the outer half of the atoms is over 60% of that on all. A charge that is only such a carrier isn't counted, and a method that doesn't hold a charge has no value for its levels. A defect that is positive at mid-gap acts as a donor, and one that is negative as an acceptor, while a neutral one may still be a deep trap. There two charges are given where a level lies within 0.1 eV, and a neutral defect's spread carrier counts as given up. The screening length is 2π times the in-plane polarisability. One-electron levels are Kohn–Sham eigenvalues above that method's valence band, aligned by the far atoms with no charge correction. They're among the ten bands on either side of the last filled one, less those that spread over the cell. Without spin or spin–orbit coupling each holds two electrons. HSE06's solid reservoirs have r²SCAN+rVV10's cells, which are scaled to its own minimum unless they hold layers, chains or molecules. In a limit that is rich in one of the host's elements, the monolayer sets the other's, and no further compound is considered. A method in which the monolayer is unstable against its elements has no such limits. Heights count from the bent sheet, and nearest atoms are in Å from the defect's middle, with z along the normal. Moments are Hirshfeld's. A small v is a vacancy.", "notes": ["F_Se–v_Se(+2) is counted, in r²SCAN+rVV10 and the runs that start from it, with another shape. There: One F lies 0.91 Å inwards and 0.05 Å sideways from a site of Se, with 3 In at 2.32 and 2.38 (×2) Å. A site of Se is empty, and around it In–In is 3.44, 4.10 and 4.14 Å, against 4.01 Å in the perfect sheet. The two sites are 4.01 Å apart, in one plane of atoms. The sheet bends by 0.2 Å across the cell.", "F_Se–v_Se(-1) is counted, in r²SCAN+rVV10 and the runs that start from it, with another shape. There: One In lies 0.15 Å inwards and 1.06 Å sideways from a site of In, with 1 F at 2.14 Å, 1 Se at 2.68 Å and 2 In at 2.81 and 2.84 Å. One F lies 0.38 Å inwards and 1.31 Å sideways from a site of Se, with 2 In at 2.14 and 2.16 Å. From it, that site's other neighbours are 1 In at 3.75 Å. A site of Se is empty, and around it In–In is 2.97 Å, against 4.01 Å in the perfect sheet. Of the host's atoms, these have drawn together: In–In from 4.01 to 2.97 Å.", "In r²SCAN+rVV10 the level to the charge -2 lies well inside the conduction band, and isn't listed."], "host_values": {"lattice_constants_Å": {"HSE06": [4.039], "r²SCAN+rVV10": [4.007], "rev-vdW-DF2": [4.049]}, "bonds_in_HSE06_Å": {"In–Se": [2.65], "In–In": [2.8]}, "band_gap_eV": {"HSE06": 2.27, "screened hybrid": 3.18, "r²SCAN+rVV10": 2.07, "rev-vdW-DF2": 1.46, "r²SCAN+rVV10 with spin–orbit coupling": 2.05, "G₀W₀ from r²SCAN, on HSE06's structure": 3.02}, "valence_band_from_the_vacuum_eV": {"HSE06": -6.43, "screened hybrid": -6.95, "r²SCAN+rVV10": -6.27, "rev-vdW-DF2": -6.16, "r²SCAN+rVV10 with spin–orbit coupling": -6.24}, "static_screening_length_in_r²SCAN+rVV10_Å": 40.1, "carriers_trapped_by_the_perfect_sheet": {"about": "In the same cells and methods, the sheet with no defect was searched for a pair of holes or of electrons that traps itself, from joined atoms and broken bonds, and in HSE06 for a single carrier, from a few distortions. A positive depth means that they are lower trapped than in the band, and a negative one that the state is metastable. No barrier to trapping was calculated, and none of this was checked against a measurement.", "states": [{"carriers": "a hole", "structure_in_HSE06": "No bond is made or broken. The largest moment is 0.09 μB, on Se.", "transition": "(+1/0)", "above_the_valence_band_eV": {"HSE06": -0.24, "screened hybrid": 0.2}}, {"carriers": "two holes", "structure_in_HSE06": "One In lies 1.09 Å outwards from a site of In, with 3 Se at 2.52 Å. One In lies 1.09 Å outwards from a site of In, with 3 Se at 2.52 Å. Those two sites are 2.80 Å apart, one above the other.", "transition": "(+2/0)", "above_the_valence_band_eV": {"HSE06": -0.41, "screened hybrid": -0.05, "r²SCAN+rVV10": -0.74}}]}, "formation_energy_eV_per_formula_unit": {"HSE06": -1.29, "r²SCAN+rVV10": -1.2, "rev-vdW-DF2": -0.89}}, "formation_energy_when_neutral_eV": {"from F₂ gas and solid Se (P3_121)": {"HSE06": 0.95, "r²SCAN+rVV10": 0.66, "rev-vdW-DF2": 0.23}, "on the two limits": "They are lower bounds, since a guest's own compounds with the host's elements may form first, which can raise them by several eV.", "In-rich, with F from F₂ gas": {"HSE06": -1.63, "r²SCAN+rVV10": -1.73, "rev-vdW-DF2": -1.54}, "Se-rich, with F from F₂ gas": {"HSE06": 0.95, "r²SCAN+rVV10": 0.66, "rev-vdW-DF2": 0.23}}, "energy_to_part_it_into_its_two_neutral_defects_eV": {"HSE06": 0.65, "r²SCAN+rVV10": 0.57, "rev-vdW-DF2": 0.33}, "charge_with_the_Fermi_level_at_mid_gap": {"HSE06": "+1 or 0", "screened hybrid": "0", "r²SCAN+rVV10": "0", "rev-vdW-DF2": "+1 or 0"}, "charges_stable_within_the_gap": {"HSE06": [1, 0, -1], "screened hybrid": [1, 0, -1]}, "charge_transition_levels": [{"transition": "(+2/+1)", "from_the_vacuum_eV": {"HSE06": -6.94, "screened hybrid": -7.01, "r²SCAN+rVV10": -7.0, "rev-vdW-DF2": -6.94, "r²SCAN+rVV10 with spin–orbit coupling": -6.99}, "above_the_valence_band_eV": {"HSE06": -0.5, "screened hybrid": -0.07, "r²SCAN+rVV10": -0.73, "rev-vdW-DF2": -0.78, "r²SCAN+rVV10 with spin–orbit coupling": -0.75}, "below_the_conduction_band_eV": {"HSE06": 2.77, "screened hybrid": 3.24, "r²SCAN+rVV10": 2.8, "rev-vdW-DF2": 2.24, "r²SCAN+rVV10 with spin–orbit coupling": 2.8}, "notes_on_the_results": {"caution": ["In HSE06 and the screened hybrid the perfect sheet's own level for trapped holes is deeper than this one or within 0.2 eV of it, so in this step the defect holds them little better, if at all. At the charge +2, r²SCAN+rVV10 has another shape or spin than HSE06, and rev-vdW-DF2 starts from that."]}}, {"transition": "(+1/0)", "from_the_vacuum_eV": {"HSE06": -5.39, "screened hybrid": -5.52, "r²SCAN+rVV10": -5.44, "rev-vdW-DF2": -5.43, "r²SCAN+rVV10 with spin–orbit coupling": -5.43}, "above_the_valence_band_eV": {"HSE06": 1.05, "screened hybrid": 1.43, "r²SCAN+rVV10": 0.83, "rev-vdW-DF2": 0.73, "r²SCAN+rVV10 with spin–orbit coupling": 0.81}, "below_the_conduction_band_eV": {"HSE06": 1.22, "screened hybrid": 1.75, "r²SCAN+rVV10": 1.24, "rev-vdW-DF2": 0.74, "r²SCAN+rVV10 with spin–orbit coupling": 1.24}}, {"transition": "(0/-1)", "caution": "Some of these results are doubtful; see the notes after them.", "from_the_vacuum_eV": {"HSE06": -4.57, "screened hybrid": -4.63, "r²SCAN+rVV10": -4.59, "rev-vdW-DF2": -4.75, "r²SCAN+rVV10 with spin–orbit coupling": -4.59}, "above_the_valence_band_eV": {"HSE06": 1.86, "screened hybrid": 2.32, "r²SCAN+rVV10": 1.68, "rev-vdW-DF2": 1.4, "r²SCAN+rVV10 with spin–orbit coupling": 1.65}, "below_the_conduction_band_eV": {"HSE06": 0.41, "screened hybrid": 0.86, "r²SCAN+rVV10": 0.39, "rev-vdW-DF2": 0.06, "r²SCAN+rVV10 with spin–orbit coupling": 0.39}, "notes_on_the_results": {"caution": ["At the charge -1, r²SCAN+rVV10 has another shape or spin than HSE06, and rev-vdW-DF2 starts from that."]}}], "agreement_of_the_methods": "HSE06, r²SCAN+rVV10 and rev-vdW-DF2 agree on the sign of the formation energy from the elements, and span 0.72 eV, or 76% of the largest. HSE06, screened hybrid, r²SCAN+rVV10 and rev-vdW-DF2 agree on its charge at mid-gap, though a level lies close to there. From the vacuum, the 4 functionals' (+2/+1) levels span 0.07 eV, or 3% of HSE06's gap. From the vacuum, the 4 functionals' (+1/0) levels span 0.13 eV, or 6% of HSE06's gap. From the vacuum, the 4 functionals' (0/-1) levels span 0.18 eV, or 8% of HSE06's gap.", "states": [{"charge": 2, "method": "HSE06", "net_spin_μB": 1, "structure": "One F lies 0.80 Å inwards and 0.51 Å sideways from a site of Se, with 2 In at 2.18 and 2.20 Å. From it, that site's other neighbours are 1 In at 3.72 Å. A site of Se is empty, and around it In–In is 3.24, 4.03 and 4.37 Å, against 4.04 Å in the perfect sheet. The two sites are 4.03 Å apart, in one plane of atoms. Of the host's atoms, these have drawn together: In–In from 4.04 to 3.24 Å. The sheet bends by 0.2 Å across the cell.", "largest_moments_μB": ["In 0.25", "In 0.14", "In 0.12", "Se 0.08", "In 0.06", "Se 0.06"], "Bader_charges_e": ["F -0.81"], "one_electron_levels_in_the_gap_eV": {"HSE06": ["0.06: up, filled, 56% on In, 44% on Se", "1.67: up, empty, 73% on In, 25% on Se", "2.08: up, empty, 67% on In, 32% on Se", "0.77: down, empty, 66% on In, 34% on Se", "1.80: down, empty, 71% on In, 26% on Se", "2.20: down, empty, 54% on In, 44% on Se", "2.26: down, empty, 58% on In, 41% on Se"], "r²SCAN+rVV10 with spin–orbit coupling": ["0.04: filled", "0.51: empty", "1.36: empty", "1.48: empty", "1.86 (×2): empty", "1.88: empty", "1.99: empty"]}, "charge_correction_eV": 2.69, "nearest_atoms": ["F 1.23 -1.87 1.72", "In 2.89 -0.56 1.19", "In 0.89 -3.99 1.24", "In -1.76 0.20 0.99", "In -3.36 3.01 1.16", "In 1.00 3.13 1.07", "Se 4.78 -1.65 2.60", "Se 2.82 -5.09 2.61", "Se 2.63 1.73 2.53", "Se -3.15 -1.45 2.48", "Se -1.15 -4.96 2.60", "Se -3.21 5.24 2.50", "In 0.80 -4.00 -1.55", "Se 0.76 5.25 2.55", "In 2.85 -0.49 -1.60", "Se -5.26 1.90 2.57"], "next_states_found": [{"higher_by_eV": {"HSE06": 0.03}, "net_spin_μB": 1, "structure": "One F lies 0.90 Å inwards and 0.07 Å sideways from a site of Se, with 3 In at 2.32, 2.40 and 2.42 Å. A site of Se is empty, and around it In–In is 3.62, 4.23 and 4.35 Å, against 4.04 Å in the perfect sheet. The two sites are 4.04 Å apart, in one plane of atoms. The sheet bends by 0.2 Å across the cell."}]}, {"charge": 1, "method": "HSE06", "net_spin_μB": 0, "structure": "One F lies 0.76 Å inwards and 0.54 Å sideways from a site of Se, with 2 In at 2.17 and 2.19 Å. From it, that site's other neighbours are 1 In at 3.69 Å. A site of Se is empty, and around it In–In is 3.11, 3.26 and 3.84 Å, against 4.04 Å in the perfect sheet. The two sites are 4.04 Å apart, in one plane of atoms. Of the host's atoms, these have drawn together: In–In from 4.04 to 3.11 Å and In–In from 4.04 to 3.26 Å. The sheet bends by 0.2 Å across the cell.", "Bader_charges_e": ["F -0.81"], "one_electron_levels_in_the_gap_eV": {"HSE06": ["0.20: filled, 56% on In, 43% on Se", "1.67: empty, 71% on In, 27% on Se", "2.25: empty, 58% on In, 42% on Se"], "r²SCAN+rVV10 with spin–orbit coupling": ["0.12 (×2): filled", "1.31 (×2): empty", "1.89 (×2): empty"]}, "charge_correction_eV": 0.67, "nearest_atoms": ["F 1.24 -1.89 1.75", "In -1.54 0.44 1.09", "In 2.86 -0.55 1.17", "In 0.89 -3.97 1.21", "In 0.59 2.91 1.16", "In -3.25 3.04 1.19", "Se 4.77 -1.64 2.59", "Se 2.82 -5.08 2.59", "Se -3.04 -1.33 2.45", "Se 2.55 1.71 2.50", "Se 0.69 5.18 2.52", "Se -1.15 -4.93 2.59", "In 0.80 -3.94 -1.58", "Se -3.23 5.28 2.52", "In 2.80 -0.49 -1.62", "Se -5.22 1.94 2.55"]}, {"charge": 0, "method": "HSE06", "net_spin_μB": 1, "structure": "One In lies 0.06 Å inwards and 1.07 Å sideways from a site of In, with 1 Se at 2.75 Å and 3 In at 2.84, 2.97 and 3.00 Å. One F lies 0.71 Å inwards and 0.64 Å sideways from a site of Se, with 2 In at 2.17 Å. A site of Se is empty, and around it In–In is 3.95 Å, against 4.04 Å in the perfect sheet. The sheet bends by 0.2 Å across the cell.", "largest_moments_μB": ["In 0.24", "In 0.18", "In 0.12", "In 0.09", "Se 0.05"], "Bader_charges_e": ["In +0.28", "F -0.80"], "one_electron_levels_in_the_gap_eV": {"HSE06": ["0.04: up, filled, 67% on Se, 33% on In", "0.27: up, filled, 55% on In, 44% on Se", "1.07: up, filled, 70% on In, 29% on Se", "0.05: down, filled, 67% on Se, 33% on In", "0.41: down, filled, 59% on In, 41% on Se", "1.83: down, empty, 71% on In, 28% on Se"], "r²SCAN+rVV10 with spin–orbit coupling": ["0.04 (×2): filled", "0.25: filled", "0.33: filled", "0.98: filled", "1.52: empty"]}, "nearest_atoms": ["In -1.04 0.40 1.23", "F 1.81 -2.11 1.87", "In 1.38 -4.15 1.27", "In 3.37 -0.73 1.25", "Se -2.57 -1.47 2.53", "In 1.08 2.52 1.31", "In -2.86 2.75 1.17", "In -0.82 -0.47 -1.46", "Se 5.30 -1.85 2.62", "Se 3.32 -5.28 2.63", "In -2.67 -3.88 1.38", "Se 1.16 4.94 2.52", "Se -0.67 -5.10 2.63", "Se 3.19 1.52 2.61", "In -4.78 -0.57 1.35", "Se -2.79 5.04 2.51", "In 1.26 -4.07 -1.52", "In 3.25 -0.65 -1.54"]}, {"charge": -1, "method": "HSE06", "net_spin_μB": 0, "structure": "One In lies 1.17 Å sideways from a site of In, with 1 Se at 2.80 Å and 3 In at 2.84 (×2) and 2.87 Å. One F lies 0.68 Å inwards and 0.71 Å sideways from a site of Se, with 2 In at 2.17 Å. A site of Se is empty, and around it In–In is 4.04 Å, against 4.04 Å in the perfect sheet. The sheet bends by 0.1 Å across the cell.", "Bader_charges_e": ["In +0.27", "F -0.80"], "one_electron_levels_in_the_gap_eV": {"HSE06": ["0.18: filled, 65% on Se, 35% on In", "0.53: filled, 58% on In, 42% on Se", "1.29: filled, 70% on In, 29% on Se"], "r²SCAN+rVV10 with spin–orbit coupling": ["0.10 (×2): filled", "0.56 (×2): filled", "0.71 (×2): filled"]}, "charge_correction_eV": 0.66, "nearest_atoms": ["In -1.09 0.48 1.37", "F 1.87 -2.15 1.95", "In 1.39 -4.16 1.31", "In 3.38 -0.73 1.30", "In 1.10 2.33 1.47", "Se -2.62 -1.50 2.61", "In -0.87 -0.41 -1.32", "In -2.92 2.63 1.19", "Se 5.34 -1.89 2.65", "Se 3.32 -5.32 2.66", "In -2.68 -3.87 1.44", "Se 1.15 4.88 2.55", "Se -0.67 -5.12 2.67", "In -4.78 -0.57 1.39", "Se -2.81 4.99 2.51", "Se 3.33 1.49 2.71", "In 1.24 -4.05 -1.48", "In 3.23 -0.63 -1.49", "In 5.36 -4.20 1.38"], "next_states_found": [{"higher_by_eV": {"HSE06": 0.01}, "net_spin_μB": 0, "structure": "One In lies 0.15 Å inwards and 1.12 Å sideways from a site of In, with 1 F at 2.15 Å, 1 Se at 2.69 Å and 2 In at 2.83 Å. One F lies 0.38 Å inwards and 1.23 Å sideways from a site of Se, with 2 In at 2.15 Å. From it, that site's other neighbours are 1 In at 3.73 Å. A site of Se is empty, and around it In–In is 2.99 Å, against 4.04 Å in the perfect sheet. Of the host's atoms, these have drawn together: In–In from 4.04 to 2.99 Å."}]}], "lowest_neutral_shapes_of_the_search": [{"method": "r²SCAN+rVV10, roughly, in the small cell", "above_the_lowest_eV": 0.0, "net_spin_μB": 1, "structure": "One In lies 1.07 Å sideways from a site of In, with 1 Se at 2.78 Å and 3 In at 2.83, 2.88 and 3.03 Å. One F lies 0.69 Å inwards and 0.68 Å sideways from a site of Se, with 2 In at 2.17 Å. A site of Se is empty, and around it In–In is 3.89 Å, against 4.01 Å in the perfect sheet."}, {"method": "r²SCAN+rVV10, roughly, in the small cell", "above_the_lowest_eV": 0.56, "net_spin_μB": 1, "structure": "One F lies 0.38 Å inwards and 0.75 Å sideways from a site of Se, with 2 In at 2.16 Å. From it, that site's other neighbours are 1 In at 3.36 Å. A site of Se is empty, and around it In–In is 2.96, 4.54 and 4.82 Å, against 4.01 Å in the perfect sheet. The two sites are 4.01 Å apart, in one plane of atoms. Of the host's atoms, these have drawn together: In–In from 4.01 to 2.96 Å and In–In from 4.01 to 3.04 Å."}, {"method": "r²SCAN+rVV10, roughly, in the small cell", "above_the_lowest_eV": 0.58, "net_spin_μB": 1, "structure": "One F lies 0.50 Å inwards and 1.21 Å sideways from a site of Se, with 2 In at 2.19 Å. From it, that site's other neighbours are 1 In at 3.50 Å. A site of Se is empty, and around it In–In is 2.93, 3.87 and 3.98 Å, against 4.01 Å in the perfect sheet. The two sites are 4.01 Å apart, in one plane of atoms. Of the host's atoms, these have drawn together: In–In from 4.01 to 2.93 Å."}], "run_times": ["r²SCAN+rVV10 single point in our DFT code (36 atoms): 12 s on 4 vCPUs (AMD EPYC).", "r²SCAN+rVV10 rough relaxations of the search, up to eight in turn, in our DFT code, 16 runs (35 atoms): 49 to 1,551 s each on 4 vCPUs (AMD EPYC 9755).", "relaxations with a learned potential, and not DFT (35 atoms): 3 s on one shared H100.", "r²SCAN+rVV10 single point in our DFT code, 4 runs (143 to 144 atoms): 93 to 260 s each on 16 vCPUs (AMD EPYC, AMD EPYC 9755).", "r²SCAN+rVV10 relaxation in our DFT code, in which at least one calculation stopped for want of memory, 10 runs (143 atoms): 288 to 803 s each on 16 vCPUs (AMD EPYC 9755).", "r²SCAN+rVV10 relaxation in our DFT code, 10 runs (143 atoms): 20 to 42 s each on one H100.", "r²SCAN+rVV10 relaxation in our DFT code, 5 runs (143 atoms): 434 to 953 s each on 16 vCPUs (AMD EPYC 9755).", "HSE06 single point in our DFT code (144 atoms): 19 s on one H100.", "HSE06 relaxation in our DFT code, 11 runs (143 atoms): 21 to 51 s each on one H100.", "HSE06 search for a lower electronic state in our DFT code, 6 runs (143 atoms): 67 to 90 s each on one H100.", "r²SCAN+rVV10 search for a lower electronic state in our DFT code, 3 runs (143 atoms): 1,037 to 1,141 s each on 16 vCPUs (AMD EPYC 9755).", "screened hybrid single point in our DFT code (144 atoms): 60 s on one H200.", "screened hybrid single point with a search for a lower electronic state in our DFT code, 4 runs (143 atoms): 98 to 216 s each on one H100.", "rev-vdW-DF2 single point in our DFT code (144 atoms): 96 s on 16 vCPUs (AMD EPYC).", "rev-vdW-DF2 relaxation with a search for a lower electronic state in our DFT code, in which at least one calculation stopped for want of memory (143 atoms): 837 s on 16 vCPUs (AMD EPYC 9755).", "rev-vdW-DF2 relaxation with a search for a lower electronic state in our DFT code (143 atoms): 43 s on one H100.", "r²SCAN+rVV10 spin–orbit single point in our DFT code (144 atoms): 19 s on one H200.", "r²SCAN+rVV10 spin–orbit single point with a search for a lower electronic state in our DFT code, 4 runs (143 atoms): 20 to 67 s each on one H100.", "r²SCAN+rVV10 single point in our DFT code, in which at least one calculation stopped for want of memory, 2 runs (143 atoms): 302 to 316 s each on 16 vCPUs (AMD EPYC 9755).", "r²SCAN+rVV10 single point in our DFT code, 2 runs (143 atoms): 14 to 16 s each on one H100.", "r²SCAN+rVV10 search for a lower electronic state in our DFT code, in which at least one calculation stopped for want of memory, 3 runs (143 atoms): 395 to 442 s each on 16 vCPUs (AMD EPYC 9755).", "r²SCAN+rVV10 search for a lower electronic state in our DFT code, 3 runs (143 atoms): 19 to 30 s each on one H100.", "rev-vdW-DF2 relaxation with a search for a lower electronic state in our DFT code, 3 runs (143 atoms): 412 to 1,289 s each on 16 vCPUs (AMD EPYC 9755)."]}